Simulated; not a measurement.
{"formula": "Nb2TeS3", "space_group": "Pm", "property": "Bader charges", "method": {"name": "r²SCAN+rVV10, with Bader's analysis of the density", "program": "our DFT code", "known_error": "In our tests on over 100 crystals, our DFT code's and VASP's mean charges of an element differed by 0.01 e in the median, and by about 0.3 e at most, in perchlorates, where our DFT code's match a calculation with all the electrons."}, "notes": ["Sites are numbered by element in the order of the structure's list, and are given only where an element's atoms differ by 0.05 e or more.", "A Bader charge is not an oxidation state: in a salt it's usually smaller, and in an alloy it also counts how the atoms share the space.", "Our own script averages the atoms' charges, and gives any maximum of the density on a bond between two like atoms of a non-metal or metalloid to those atoms.", "The values leave out spin–orbit coupling.", "The remaining notes are on the crystal's structure and ground state.", "r²SCAN+rVV10 can choose the wrong magnetic order, or give one to a crystal that really has none."], "caution": "The crystal's structure or ground state is in some doubt; see the notes after the results.", "values": {"mean_charges_e": {"Nb": 1.59, "Te": -0.42, "S": -0.92}, "charges_of_unlike_sites_e": {"Nb1": 1.65, "Nb2": 1.54}, "mean_basin_volumes_Å3": {"Nb": 13.4, "Te": 31.0, "S": 24.4}}, "structure": {"cell": {"a": 5.907, "b": 3.423, "c": 7.627, "beta": 121.75}, "sites": [["Nb", "1a", 0, 0, 0], ["Nb", "1b", 0.4835, 0.5, 0.9963], ["Te", "1a", 0.8639, 0, 0.3011], ["S", "1a", 0.5072, 0, 0.7743], ["S", "1b", -0.0066, 0.5, 0.7609], ["S", "1b", 0.3212, 0.5, 0.2385]], "relaxed_in": "r²SCAN+rVV10", "starting_structure": "a calculated one from the Open Quantum Materials Database"}, "ground_state": {"method": "r²SCAN+rVV10", "program": "our DFT code", "energy_above_hull_meV_per_atom": 90, "magnetic_order": "antiferromagnetic"}, "notes_on_the_results": {"notes": ["The remaining notes are on the crystal's structure and ground state.", "The crystal's relaxation moved far from the starting structure.", "In its magnetic order, a distortion shifts atoms by up to 0.01 Å, which is averaged out in the structure that is given.", "Calculated moments can open a gap as narrow as this crystal's in one that is really a metal, as r²SCAN's do in TaSe₂, though a real gap may also be wider."]}, "run_times": {"this_property": ["Our DFT code, r²SCAN+rVV10 single point with Bader charges (24 atoms, 192 k-points, spin-polarised): 4.3 min on 16 vCPUs (AMD EPYC)."]}}